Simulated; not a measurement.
{"formula": "YScMg", "space_group": "I4mm", "property": "relaxed structure and formation energy", "method": {"name": "r²SCAN", "program": "dft", "known_error": "On alloys and other crystals with few anions or none in our tests, it missed measured formation enthalpies by 0.05 eV per atom and volumes by 1.5% on average. Its competing phases and elements may have used any of our builds. Put on one zero, their energies agreed within 0.13 meV per atom in nine of ten, but about one magnetic run in fifty ended in another state."}, "notes": ["A learned potential took the relaxation's first steps, and DFT finished it. No distortion of lower symmetry was looked for, except any that an order of spins or orbitals brings, so the crystal may be unstable against one.", "The hull is built from a list of measured and predicted phases of these elements, in the same method. Most of those were relaxed by a learned potential and then loosely by DFT, which in a few left the potential's cell as it was.", "In our tests the cohesive energies of 22 transition metals missed by 0.4 eV per atom on average, and a compound carries its elements' errors in proportion.", "The states at the Fermi level are averaged over about 0.1 eV.", "The formation energy is relative to hcp Y (ferromagnetic in r²SCAN, unlike the real metal; the moments lower that metal by about 40 meV per Y atom), hcp Sc (ferromagnetic in r²SCAN, unlike the real metal; the moments lower that metal by about 40 meV per Sc atom) and hcp Mg.", "Our list of phases has no other structure of this formula, so none was compared.", "r²SCAN can give a metal moments that are too large, or that the real one lacks, and can choose the wrong order."], "values": {"formation_energy_eV_per_atom": -0.028, "energy_above_hull_meV_per_atom": 47, "cohesive_energy_eV_per_atom": 3.31, "band_gap_eV": 0.0, "states_at_fermi_level_per_eV_per_atom": 0.72, "unenhanced_sommerfeld_coefficient_mJ_per_K2_per_mol_of_atoms": 1.71, "density_g_per_cm3": 3.25, "volume_Å3_per_atom": 26.94, "magnetic_order": "ferromagnetic", "kind_of_order_is_decided_in_this_method": true, "net_moment_μB_per_formula_unit": 1.08, "dimensions_of_bonding": 3, "is_polar": true, "nearest_neighbours_Å": {"Sc–Mg": 3.17, "Y–Mg": 3.36}, "neighbours": {"Y": "4 Mg at 3.36 Å, 4 Sc at 3.39 Å and 4 Y at 3.53 Å [cuboctahedron]", "Sc": "4 Mg at 3.17 Å, 4 Y at 3.39 Å and 4 Sc at 3.53 Å [cuboctahedron]", "Mg": "4 Sc at 3.17 Å, 4 Y at 3.36 Å and 4 Mg at 3.53 Å [cuboctahedron]"}, "lowest_mixture_of_other_formulas": [{"formula": "YMg", "space_group": "Pm-3m", "share_of_atoms": 0.667, "formation_energy_eV_per_atom": -0.112, "structure_is_from": "the Materials Project"}, {"formula": "Sc", "share_of_atoms": 0.333}], "energy_above_that_mixture_meV_per_atom": 47}, "structure": {"cell": {"a": 3.532, "c": 12.954}, "sites": [["Y", "2a", 0, 0, 0], ["Sc", "2a", 0, 0, 0.3232], ["Mg", "2a", 0, 0, 0.673]], "relaxed_in": "r²SCAN", "before_relaxation": {"source": "a calculated one from the Alexandria database", "space_group": "I4mm", "cell": {"a": 3.491, "c": 13.113}, "sites": [["Y", "2a", 0, 0, 0], ["Sc", "2a", 0, 0, 0.3262], ["Mg", "2a", 0, 0, 0.6742]]}}, "run_times": {"relaxation_and_ground_state": ["The learned potential PET-MAD, first guess at the structure, which DFT may not use (3 atoms): 12 s on 4 vCPUs (AMD EPYC).", "r²SCAN single point, 11 runs: from 5 s (3 atoms, 512 k-points, light settings) to 40 s (6 atoms, 288 k-points, spin-polarised, light settings) on 4 vCPUs (AMD EPYC), summing to 3.3 min.", "r²SCAN single point, 2 runs (6 atoms, 1,350 k-points, spin-polarised): 18 to 26 s each on 16 vCPUs (AMD EPYC).", "r²SCAN relaxation (3 atoms, 512 k-points, spin-polarised, 6 steps): 22 s on 4 vCPUs (AMD EPYC).", "r²SCAN relaxation, 3 runs (spin-polarised): from 28 s (3 atoms, 2,700 k-points, 5 steps) to 52 s (6 atoms, 1,350 k-points, 6 steps) on 16 vCPUs (AMD EPYC), summing to 2.1 min.", "r²SCAN single point with band energies (3 atoms, 2,700 k-points, bands at 255 k-points, spin-polarised): 16 s on 16 vCPUs (AMD EPYC).", "Together these used 66 vCPU-minutes."]}}